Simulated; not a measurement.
{"formula": "RbTl2CeI8", "space_group": "P-1", "property": "electric field gradients and quadrupole couplings", "method": {"name": "r²SCAN+rVV10", "program": "dft", "known_error": "In our tests on 74 crystals, none a known magnet or with a U, 83 quadrupole couplings lay typically 10% from the measured ones, but small ones can be far off, and in four salts with nearly degenerate d orbitals Fe's Mössbauer splittings were mostly 1.6 to 3 times too large."}, "notes": ["The gradients are for atoms at rest. Vzz is the tensor's principal value of largest size. A coupling is the size of eQVzz/h, for the isotope's tabulated quadrupole moment Q (Stone, IAEA, INDC(NDS)-0833, 2021). A site's number counts its element's sites in the structure's order.", "Spin–orbit coupling is left out, which can move the gradients at and beside Tl, Ce and I. In our tests it moved some heavy elements' by next to nothing, and Bi's in Bi₂Se₃ by over half.", "We haven't compared a gradient at Tl with measurement, so the known error doesn't cover it.", "The gradients are those of the magnetic state, whose order, uneven filling of the orbitals or slight distortion can give a site a gradient or an asymmetry that the structure's symmetry forbids. Where it makes a site's atoms differ, the largest is given. An NQR line leaves out the hyperfine field of that order, which would split it.", "The remaining notes are on the crystal's structure and ground state.", "r²SCAN leaves the 4f electron of trivalent Ce at the Fermi level, which can make an insulator a metal. A partly filled 4f shell has several states in r²SCAN, and a calculation can end in one that is up to 0.1 eV per atom above the lowest.", "Without a U, r²SCAN+rVV10 can turn an insulating oxide or halide with moments into a metal.", "r²SCAN+rVV10 can give a metal moments that are too large, or that the real one lacks, and can choose the wrong order."], "caution": "Some of these results are doubtful; see the notes after them.", "structure": {"cell": {"a": 6.386, "b": 8.18, "c": 10.04, "alpha": 89.67, "beta": 71.83, "gamma": 88.89}, "sites": [["Rb", "1a", 0, 0, 0], ["Tl", "2i", 0.3605, 0.5285, 0.3281], ["Ce", "1f", 0.5, 0, 0.5], ["I", "2i", 0.1717, 0.2721, 0.6286], ["I", "2i", 0.1732, 0.7474, 0.6518], ["I", "2i", 0.2469, 0.4988, 0.0027], ["I", "2i", 0.3939, 0.9726, 0.2238]], "relaxed_in": "r²SCAN+rVV10", "starting_structure": "a calculated one from the Alexandria database"}, "values": {"sites": {"Rb": {"Vzz_1e21_V_per_m2": 1.9, "asymmetry": 0.56, "isotope": "87Rb", "quadrupole_coupling_size_MHz": 6.13, "highest_NQR_line_MHz": 3.22}, "Tl": {"Vzz_1e21_V_per_m2": -5.57, "asymmetry": 0.7}, "Ce": {"Vzz_1e21_V_per_m2": null}, "I1": {"Vzz_1e21_V_per_m2": 9.98, "asymmetry": 0.61, "Vzz_axis": "at 13° to its shortest bond (to Ce)", "isotope": "127I", "quadrupole_coupling_size_MHz": 166, "highest_NQR_line_MHz": 46.9}, "I2": {"Vzz_1e21_V_per_m2": 7.85, "asymmetry": 0.98, "isotope": "127I", "quadrupole_coupling_size_MHz": 131, "highest_NQR_line_MHz": 34.7}, "I3": {"Vzz_1e21_V_per_m2": 85.2, "asymmetry": 0.13, "Vzz_axis": "along a (towards a neighbouring I)", "isotope": "127I", "quadrupole_coupling_size_MHz": 1417, "highest_NQR_line_MHz": 423}, "I4": {"Vzz_1e21_V_per_m2": 12.1, "asymmetry": 0.56, "Vzz_axis": "towards a neighbouring Ce", "isotope": "127I", "quadrupole_coupling_size_MHz": 202, "highest_NQR_line_MHz": 57.3}}}, "ground_state": {"method": "r²SCAN+rVV10", "program": "dft", "energy_above_hull_meV_per_atom": 50, "magnetic_order": "ferromagnetic", "kind_of_order_is_decided_in_this_method": false}, "notes_on_the_results": {"notes": ["In 10²¹ V/m², Vzz comes out as +4.81 (asymmetry 0.61) at Ce. That isn't given as a value, since the f shell may be partly filled, and this calculation can't be relied on for which of its orbitals are filled.", "At I2, a coarser mesh of k-points changes the gradient by 6%.", "At I3, a coarser mesh of k-points changes the gradient by 8%.", "By Löwdin's projections, I1's p orbital along the axis of Vzz holds 1.67 electrons, and the two across it 1.78 each on average; I3's p orbital along the axis of Vzz holds 1.33 electrons, and the two across it 1.89 each on average; I4's p orbital along the axis of Vzz holds 1.71 electrons, and the two across it 1.83 each on average. These counts move charge from anions to cations, so they compare only between sites with like neighbours, and to about 0.03 electron. In our tests such counts followed large changes of a gradient, but not always those of about 10%.", "At Rb and Tl, a coarser mesh of k-points may change the gradient by up to a quarter, or by 0.04 × 10²¹ V/m² where it is small.", "Where the asymmetry is near 1, Vzz's sign and axis say little.", "The remaining notes are on the crystal's structure and ground state.", "The magnetic order is undecided, since the lowest states are too close to rank with confidence."]}, "run_times": {"this_property": ["r²SCAN+rVV10 single point with electric field gradients, 2 runs (12 atoms, spin-polarised): 5.2 min (210 k-points) and 13 min (432 k-points) on 16 vCPUs (Intel Xeon).", "r²SCAN+rVV10 single point (12 atoms, 224 k-points, spin-polarised): 3.9 min on 16 vCPUs (Intel Xeon).", "Together these used 5.8 vCPU-hours."]}}